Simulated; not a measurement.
{"formula": "AgInTeS", "space_group": "Cc", "property": "surface energy and band edges", "of": {"face": "(0 1 0)", "termination": "InTeS, with Ag at 0.36 Å beneath it as cut"}, "method": {"name": "r²SCAN+rVV10 on a slab, with HSE06 for the band edges that are marked so", "program": "dft", "known_error": "In our tests on ten faces, ionisation energies were on average 0.4 eV off in HSE06 and 0.8 in r²SCAN, and up to 1.1 and 1.7 too low (MgO), and seven faces' affinities 0.3 and 0.4 eV off on average, and up to 0.9 and 1.2; the surface energy is untested."}, "notes": ["The cut breaks 3.8 Ag–Te (2.82 Å) and 3.8 In–S (2.51 Å) bonds per nm², for the two new faces together.", "The slab is bare and stoichiometric. A learned potential (PET-OMat) chose its cut and starting positions, from which r²SCAN+rVV10 relaxed it, with its middle held. A reconstruction may have been missed.", "The values leave out spin–orbit coupling.", "The remaining notes are on the crystal's structure and ground state.", "r²SCAN+rVV10 puts Cu's and Ag's filled d levels too high, so such a compound's gap is typically 0.6 to 1.1 eV too narrow, and can close."], "structure": {"cell": {"a": 8.691, "b": 8.729, "c": 7.32, "beta": 124.99}, "sites": [["Ag", "4a", 0, 0.1568, 0], ["In", "4a", 0.0345, 0.3861, 0.5001], ["Te", "4a", 0.1433, 0.1172, 0.7469], ["S", "4a", 0.1464, 0.3856, 0.2531]], "relaxed_in": "r²SCAN+rVV10", "starting_structure": "a calculated one from the Open Quantum Materials Database", "slab": {"atoms": 40, "thickness_A": 21.8, "surface_cell": {"a": 7.32, "b": 7.49, "gamma": 108.2}}}, "values": {"surface_energy_J_per_m2": 0.47, "ionisation_energy_eV": 5.5, "electron_affinity_eV": 4.85, "ionisation_energy_hse06_eV": 5.8, "electron_affinity_hse06_eV": 4.65, "gap_at_face_eV": 0.65, "tensile_surface_stress_averaged_over_directions_N_per_m": 0.5, "outer_atoms_move_out_from_slab_middle_A": {"Te": 0.09, "S": 0.26, "In": -0.61}}, "ground_state": {"method": "r²SCAN+rVV10", "program": "dft", "energy_above_hull_meV_per_atom": 34, "magnetic_order": "none"}, "notes_on_the_results": {"notes": ["Another cut of this face gives 0.44 J/m²."]}, "run_times": {"this_property": ["The learned potential PET-OMat, first guess at the structure, which DFT may not use (8 atoms): 8 s on 4 vCPUs (AMD EPYC).", "The learned potential PET-OMat, screening and relaxations of candidate slabs, 3 runs (at most 128 atoms): from 30 s (1 face) to 7.3 min (13 faces) on 16 vCPUs, summing to 8.5 min.", "r²SCAN+rVV10 single point, 13 runs (cell with vacuum): from 19 s (24 atoms, 9 k-points) to 57 s (40 atoms, 16 k-points) on 16 vCPUs (AMD EPYC), summing to 8.4 min.", "r²SCAN+rVV10 single point, 5 runs: from 21 s (8 atoms, 128 k-points) to 54 s (24 atoms, 9 k-points, cell with vacuum) on 4 vCPUs (AMD EPYC), summing to 3.3 min.", "r²SCAN+rVV10 relaxation in a fixed cell, 8 runs (cell with vacuum): from 39 s (24 atoms, 12 k-points, 5 steps) to 75 s (40 atoms, 12 k-points, 6 steps) on 16 vCPUs (AMD EPYC), summing to 7.5 min.", "r²SCAN+rVV10 single point with band energies, 4 runs (bands at 20 k-points, cell with vacuum): from 51 s (32 atoms, 20 k-points) to 2.0 min (40 atoms, 16 k-points) on 16 vCPUs (AMD EPYC), summing to 5.7 min.", "r²SCAN+rVV10 single point with band energies, 2 runs (8 atoms, bands at 1 k-point): 14 s (75 k-points) and 15 s (80 k-points) on 4 vCPUs (AMD EPYC).", "HSE06 single point with band energies (8 atoms, 75 k-points, bands at 1 k-point): 43 s on 16 vCPUs (AMD EPYC).", "HSE06 single point, 4 runs (24 atoms, 9 k-points, cell with vacuum): 8.4 to 13 min each on 16 vCPUs (AMD EPYC), summing to 47 min.", "Together these used 21 vCPU-hours.", "These runs were for 5 cuts of its faces together."]}}